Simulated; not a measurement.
{"formula": "Ag2CdSiSe2S2", "space_group": "C2", "property": "doping limits", "method": {"name": "r²SCAN supercells of the charged native defects, at one k-point, corrected for their size, and set against HSE06's band edges", "program": "VASP 6.6.1, with our DFT code for the band edges and the permittivity, and pydefect 0.10.1 for the correction", "known_error": "Where two crystals' limits differed by 0.75 eV or more, the one with the lower value had reached the higher measured carrier density in 26 of 26 p-type pairs, mostly against three oxides, and 36 of 47 n-type ones, and in wide gaps the limits can be too hopeful by 0.7 eV or more."}, "notes": ["A limit is the Fermi level at which the first of these native defects costs nothing, and says nothing of whether a dopant dissolves or is shallow.", "The remaining notes are on the crystal's structure and ground state.", "r²SCAN puts Cu's and Ag's filled d levels too high, so such a compound's gap is typically 0.6 to 1.1 eV too narrow, and can close."], "values": {"host_band_gap_eV": 1.72, "p_type_limit_above_valence_band_eV": 0.23, "n_type_limit_below_conduction_band_eV": 0.67, "growth_for_these_limits": "the best for each doping"}, "structure": {"cell": {"a": 13.061, "b": 5.675, "c": 5.685, "beta": 115.06}, "sites": [["Ag", "4c", 0.2498, 0, 0.2875], ["Cd", "2a", 0, 0.5184, 0], ["Si", "2b", 0, 0.0255, 0.5], ["Se", "4c", 0.1207, 0.7959, 0.8344], ["S", "4c", 0.1065, 0.2337, 0.3819]], "relaxed_in": "r²SCAN", "starting_structure": "a calculated one from the Open Quantum Materials Database"}, "ground_state": {"method": "r²SCAN", "program": "our DFT code", "energy_above_hull_meV_per_atom": 33, "magnetic_order": "none"}, "notes_on_the_results": {"notes": ["The limits are from vacancies of Ag, Cd, Si, Se and S; the vacancy of a whole SiSe₂S₂ ion; interstitial Ag, Cd, Si, Se and S; the antisites S on Ag, S on Cd, S on Si, Se on Ag, Se on Cd, Se on Si, Ag on S, Ag on Se, Cd on S, Cd on Se, Cd on Ag, Si on Ag, Si on Cd, Ag on Cd, Cd on Si, Si on S and Si on Se. Net charges are in brackets, with any spin. With its electrons paired, each is taken at its usual charges, or, if it has none, at growing charges of both signs, up to one that is too great for it, and beyond 4 only as far as its ions' full charges lead. Unpaired electrons are tried where one of those states has a level for them. A listed state needn't be the defect's stable one anywhere in the gap, and at a high charge may include carriers that the host traps beside it. No molecular ion was calculated as an interstitial. The supercell has 48 atoms, and its images lie 10.8 Å apart. There, at one mean-value k-point, away from Γ, VASP relaxed 105 defect structures with PBEsol, and then, with r²SCAN, each defect's best at each charge that it held. A relaxation stops, often at its first step in the second functional, once it is predicted to gain under 4 meV more in the first or 8 meV in the second, and that gain is counted. One that runs out of steps may have up to 50 meV left. The size correction (after Kumagai and Oba) uses a static permittivity of 8.7 to 10.2 by axis.", "Aligned by the mean electrostatic potential, HSE06's valence-band top lies 0.44 eV below r²SCAN's, and its conduction-band bottom 0.20 eV above r²SCAN's, whose gap is 1.08 eV with the supercell's settings. The chemical potentials are bounded by the crystal's competing phases, calculated in our DFT code with r²SCAN at 0 K. Any lower form of its own formula is ignored. These energies put the crystal 33 meV per atom above its competing phases of other formulas, so it is taken as level with them, which narrows the chemical potentials' range or fixes them.", "p-type limit: 0.23 eV, counted from the valence-band top into the gap. With the Fermi level there, Cd on Ag (+) costs nothing. By HSE06's edges that is too near the edge to tell whether p-type doping is hindered. This is with chemical potentials, counted from the elements at 0 K, of −0.23 eV for Ag, −1.53 eV for Cd, −1.93 eV for Si, 0.00 eV for Se and −0.17 eV for S, in equilibrium with elemental Se, solid CdSe from the Materials Project, solid SiS₂ from the Materials Project, solid Ag₈SiSe₆ from Alexandria and solid Ag₂CdSiS₄ (structure by analogy). The limit depends on how stable solid Ag₈SiSe₆ and solid Ag₂CdSiS₄ really are, for which only a predicted structure was used.", "In that growth, with the Fermi level at the valence-band top, the formation energies, in the order in which the donors would pin it, are −0.23 eV for Cd on Ag (+), 0.47 eV for interstitial Ag (+), 1.54 eV for Si on Ag (3+), 1.13 eV for Si on Cd (2+), 1.28 eV for interstitial Cd (2+), 1.33 eV for the Se vacancy (2+), 1.44 eV for the S vacancy (2+), 0.80 eV for Se on Ag (+), 2.69 eV for Ag on Se (3+), 3.11 eV for Ag on S (3+), 1.06 eV for S on Ag (+), 2.29 eV for Si on Ag (2+, spin 1/2), 1.24 eV for Se on Cd (+, spin 1/2), 2.55 eV for Ag on S (2+, spin 1/2), 2.69 eV for Cd on Se (2+), 2.71 eV for Cd on S (2+), 1.36 eV for Se on Si (+, spin 1/2), 2.74 eV for S on Si (2+), 2.82 eV for Ag on Se (2+, spin 1/2), 2.91 eV for interstitial Si (2+), 1.57 eV for S on Cd (+, spin 1/2), 1.90 eV for S on Si (+, spin 1/2), 1.99 eV for Si on Cd (+, spin 1/2), 2.05 eV for Ag on Se (+), 2.17 eV for Ag on S (+), 2.28 eV for the Se vacancy (+, spin 1/2), 2.37 eV for the S vacancy (+, spin 1/2), 2.41 eV for interstitial Cd (+, spin 1/2), 3.19 eV for Cd on Se (+, spin 1/2), 3.28 eV for Cd on S (+, spin 1/2) and 3.68 eV for interstitial Si (+, spin 1/2). Where a defect costs more at a greater charge, by these energies it never takes that charge with the Fermi level in the gap. For the SiSe₂S₂ vacancy (4+) there is only a rough estimate from PBEsol, by which it would pin the Fermi level later. Cd on Ag (+) has 2 S at 2.56 Å and 2 Se at 2.63 Å, where Ag had 2 S at 2.52 Å and 2 Se at 2.67 Å.", "n-type limit: 0.67 eV, counted from the conduction-band bottom into the gap. With the Fermi level there, Ag on Cd (−) costs nothing. This is with chemical potentials, counted from the elements at 0 K, of 0.00 eV for Ag, −1.08 eV for Cd, −1.02 eV for Si, −0.45 eV for Se and −0.63 eV for S, in equilibrium with elemental Ag, solid CdSe from the Materials Project, solid SiS₂ from the Materials Project, solid Ag₈SiSe₆ from Alexandria and solid Ag₂CdSiS₄ (structure by analogy). The limit depends on how stable solid Ag₈SiSe₆ and solid Ag₂CdSiS₄ really are, for which only a predicted structure was used.", "In that growth, with the Fermi level at the conduction-band bottom, the formation energies, in the order in which the acceptors would pin it, are −0.67 eV for Ag on Cd (−), −0.56 eV for the Ag vacancy (−), −0.48 eV for the Cd vacancy (2−), 0.24 eV for Cd on Si (2−), 2.61 eV for the Si vacancy (4−), 2.30 eV for the Si vacancy (3−, spin 1/2), 0.84 eV for the Cd vacancy (−, spin 1/2), 1.74 eV for the Se vacancy (2−), 1.74 eV for the S vacancy (2−), 0.88 eV for Cd on Si (−, spin 1/2), 2.12 eV for interstitial S (2−), 2.41 eV for interstitial Se (2−), 2.47 eV for Ag on Se (2−, spin 1/2), 3.07 eV for Si on Se (2−), 3.09 eV for Cd on Se (2−), 3.26 eV for Si on S (2−), 1.65 eV for Ag on Se (−), 1.68 eV for the S vacancy (−, spin 1/2), 1.75 eV for the Se vacancy (−, spin 1/2), 2.15 eV for interstitial S (−, spin 1/2), 2.40 eV for interstitial Se (−, spin 1/2), 2.75 eV for Si on S (−, spin 1/2), 2.81 eV for Si on Se (−, spin 1/2), 3.22 eV for Cd on Se (−, spin 1/2) and 3.26 eV for Cd on S (−, spin 1/2). Where a defect costs more at a greater charge, by these energies it never takes that charge with the Fermi level in the gap. For Ag on S (−), Ag on S (3−), Ag on Se (3−), Cd on S (2−) and Cd on S (4−) there is only a rough estimate from PBEsol, by which each would pin the Fermi level later. Ag on Cd (−) has 2 S at 2.58 Å and 2 Se at 2.67 Å, where Cd had 2 S at 2.59 Å and 2 Se at 2.67 Å.", "Interstitial Si (4+), interstitial Si (3+), S on Ag (3+), S on Ag (2+), S on Cd (4+), S on Cd (2+), S on Cd (3+), Se on Ag (3+), Se on Ag (2+), Se on Cd (4+), Se on Cd (2+), Se on Cd (3+), Se on Si (2+), Cd on S (4+), Cd on S (3+), Cd on Se (4+) and Cd on Se (3+) are left out, since each doesn't hold that charge here, and takes electrons from the valence band or from distant atoms. Cd on S (3−) and Cd on Se (4−) are left out, since each doesn't hold that charge here, and gives electrons to the conduction band or to distant atoms. Whether a defect holds a charge was tested only in PBEsol or r²SCAN, so a state that is left out might be held with the Fermi level between r²SCAN's band edge and HSE06's. The p-type limit lies beyond r²SCAN's own band edge, so such a state could pin the Fermi level sooner. A hole or an electron in a wide orbital that is made of a band's own states is taken to move with that band's edge from r²SCAN to HSE06. The formation energies above include that change, which is 0.44 eV for S on Cd (+, spin 1/2), 0.87 eV for S on Si (2+), 0.44 eV for Se on Cd (+, spin 1/2), 0.87 eV for Ag on S (3+), 0.44 eV for Ag on S (2+, spin 1/2), 0.44 eV for Ag on Se (2+, spin 1/2) and 0.44 eV for the Cd vacancy (−, spin 1/2)."]}, "run_times": {"this_property": ["Our DFT code, r²SCAN single point (8 atoms, 48 k-points): 9 s on 4 vCPUs (Intel Xeon 6975P-C).", "Our DFT code, HSE06 single point with band energies (8 atoms, 75 k-points, bands at 2 k-points): 75 s on 16 vCPUs (AMD EPYC).", "Our DFT code, r²SCAN single point with band energies (8 atoms, 5×5×5 k-mesh, bands at 4 k-points): 21 s on 4 vCPUs (AMD EPYC).", "Our DFT code, r²SCAN DFPT Γ-point phonons, permittivity and Born charges with their ground state (8 atoms, 128 k-points, further k-points of its own for the field's response): 4.7 min on 16 vCPUs (Intel Xeon).", "pydefect, finite-size charge corrections, 166 runs: 2 to 4 s each on 4 vCPUs (AMD EPYC), summing to 7.5 min.", "Its runs, timed or not, include those on the perfect crystal, and any on an element, but not those behind its hull of competing phases."]}}